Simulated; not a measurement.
{"formula": "Rb2Li2ZrSe4", "space_group": "C2/m", "property": "Bader charges", "method": {"name": "r²SCAN+rVV10, with Bader's analysis of the density", "program": "our DFT code", "known_error": "In our tests on over 100 crystals, our DFT code's and VASP's mean charges of an element differed by 0.01 e in the median, and by about 0.3 e at most, in perchlorates, where our DFT code's match a calculation with all the electrons."}, "notes": ["Sites are numbered by element in the order of the structure's list, and are given only where an element's atoms differ by 0.05 e or more.", "A Bader charge is not an oxidation state: in a salt it's usually smaller, and in an alloy it also counts how the atoms share the space.", "Our own script averages the atoms' charges, and gives any maximum of the density on a bond between two like atoms of a non-metal or metalloid to those atoms.", "The remaining notes are on the crystal's structure and ground state.", "The gap in r²SCAN+rVV10 is typically 20 to 30% too narrow, by our tests."], "values": {"mean_charges_e": {"Rb": 0.79, "Li": 0.87, "Zr": 2.09, "Se": -1.35}, "charges_of_unlike_sites_e": {"Se1": -1.43, "Se2": -1.28}, "mean_basin_volumes_Å3": {"Rb": 27.7, "Li": 3.5, "Zr": 13.9, "Se": 38.0}}, "structure": {"cell": {"a": 15.093, "b": 4.073, "c": 7.863, "beta": 109.34}, "sites": [["Rb", "4i", 0.1373, 0, 0.5618], ["Li", "4i", 0.3198, 0, 0.0169], ["Zr", "2a", 0, 0, 0], ["Se", "4i", 0.1883, 0, 0.1658], ["Se", "4i", 0.4853, 0, 0.2248]], "relaxed_in": "r²SCAN+rVV10", "starting_structure": "a calculated one from the Alexandria database"}, "ground_state": {"method": "r²SCAN+rVV10", "program": "our DFT code", "energy_above_hull_meV_per_atom": 0, "magnetic_order": "none"}, "run_times": {"this_property": ["Our DFT code, r²SCAN+rVV10 single point with Bader charges (9 atoms, 200 k-points): 9 s on 16 vCPUs (AMD EPYC)."]}}